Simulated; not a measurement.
{"formula": "Zn2BeO3", "space_group": "Imm2", "property": "point defect", "of": {"defect": "O vacancy", "site": ["O", "2b", 0, 0.5, 0.298]}, "method": {"name": "DD-RSH-CAM supercell at one k-point, with the atoms held where r²SCAN left them after a search in PBEsol, and corrected for its size", "program": "VASP 6.6.1, with our DFT code for the band gap and the permittivities, and pydefect 0.10.1 for the correction", "known_error": "Seven anion vacancies' levels were 0.2 eV from measured ones on average."}, "notes": ["The remaining notes are on the crystal's structure and ground state.", "The gap of an oxide of Zn, Cd, In or tetravalent Sn in r²SCAN is often half the real one."], "caution": "Some of these results are doubtful; see the notes after them.", "values": {"host_band_gap_eV": 5.16, "stable_charges": [2, 1, 0], "further_charges_may_be_stable": true, "transition_levels": [{"charges": "+2/+1", "above_valence_band_eV": 3.28, "below_conduction_band_eV": 1.88}, {"charges": "+1/0", "above_valence_band_eV": 3.47, "below_conduction_band_eV": 1.69}]}, "structure": {"cell": {"a": 2.985, "b": 9.104, "c": 4.371}, "sites": [["Zn", "4d", 0, 0.3382, 0], ["Be", "2a", 0, 0, 0.0028], ["O", "2b", 0, 0.5, 0.298], ["O", "4d", 0, 0.1483, 0.2114]], "relaxed_in": "r²SCAN", "starting_structure": "a calculated one from the Alexandria database"}, "ground_state": {"method": "r²SCAN", "program": "our DFT code", "energy_above_hull_meV_per_atom": 64, "magnetic_order": "none"}, "notes_on_the_results": {"notes": ["Charges from +2 to 0 were calculated, in a supercell of 96 atoms whose images lie 10.6 Å apart. There, at one mean-value k-point, away from Γ, VASP relaxed eight defect structures with PBEsol, and then, with r²SCAN, the best at each charge that the defect held. A relaxation stops, often at its first step in the second functional, once it is predicted to gain under 4 meV more in the first or 8 meV in the second, and that gain is counted. One that runs out of steps may have up to 50 meV left. The size correction (after Kumagai and Oba) uses a static permittivity of 8.0 to 10.5 by axis. Of two sites it is on the one that is lowest at a charge of +2, by 0.36 eV in PBEsol. Its other charges were started only there, and on another site its levels may differ.", "VASP then ran DD-RSH-CAM on three of the defect's structures and on the perfect cell, with the atoms held. Those are the states that were stable in r²SCAN or might become so, and the hybrid hasn't tested any other charge. The valence-band top is the perfect cell's highest level, moved by r²SCAN's step from its k-point to the true top, and the gap of 5.2 eV is DD-RSH-CAM's by our DFT code. DD-RSH-CAM's share of exact exchange falls from 100% at short range to 26% at long range, which is the inverse of the crystal's electronic permittivity, and is half way between at 0.3 Å.", "As the Fermi level rises through the gap, the defect's charge goes from +2 to +1, then 0. (+2/+1) lies 3.28 eV above the valence-band top and 1.88 eV below the conduction-band bottom. (+1/0) lies 3.47 eV above the valence-band top and 1.69 eV below the conduction-band bottom. No negative state was found to be stable in the gap.", "Counting from the valence-band top, the study from r²SCAN's energies, in HSE06's gap of 3.6 eV, has (+2/+1) at 2.04 eV; (+1/0) at 2.14 eV. That puts (+2/+1) 1.53 eV and (+1/0) 1.43 eV below HSE06's conduction-band bottom.", "At a charge of +2, its 2 nearest Be (at first 1.74 Å away) move about 0.5 Å outwards, and its 2 nearest Zn (at first 1.97 Å away) move about 0.4 Å outwards. At a charge of +1, with one unpaired electron and 45% of the atoms' spin on two Zn, its 2 nearest Be (at first 1.74 Å away) move about 0.45 Å outwards, and its 2 nearest Zn (at first 1.97 Å away) move about 0.05 Å inwards. At a charge of 0, its 2 nearest Be (at first 1.74 Å away) move about 0.35 Å outwards, and its 2 nearest Zn (at first 1.97 Å away) move about 0.3 Å inwards.", "No run was made at a negative charge, since the search stops where PBEsol shows no level of the defect's own for more electrons, so such a state isn't ruled out.", "The charge +1 is stable by only 0.10 eV, which is within this method's error, so it may not be stable at all. In our tests on nine oxides of Zn, Cd or main-group metals, DD-RSH-CAM's gap was always wider than the measured one, by 0.7 eV on average. So this gap may be too wide, and levels may lie nearer one edge or both than is given."]}, "run_times": {"this_property": ["Our DFT code, r²SCAN DFPT permittivity and Born charges with their ground state (6 atoms, 243 k-points, further k-points of its own for the field's response): 22 s on 4 vCPUs (AMD EPYC).", "Our DFT code, RPA@r²SCAN dielectric matrix at one q-point with its ground state (6 atoms, 9 k-points, 533 empty bands, 150 eV screening cutoff): 8 s on 4 vCPUs (AMD EPYC).", "Our DFT code, DD-RSH-CAM single point (6 atoms, 144 k-points): 9 s on 16 vCPUs (AMD EPYC).", "Our DFT code, r²SCAN single point (6 atoms, 144 k-points): 5 s on 4 vCPUs (Intel Xeon 6975P-C).", "Our DFT code, HSE06 single point (6 atoms, 144 k-points): 10 s on 16 vCPUs (AMD EPYC).", "Our DFT code, r²SCAN single point with band energies (6 atoms, 384 k-points, bands at 4 k-points): 4 s on 4 vCPUs (AMD EPYC).", "Our DFT code, r²SCAN DFPT Γ-point phonons, permittivity and Born charges with their ground state (6 atoms, 243 k-points, further k-points of its own for the field's response): 36 s on 4 vCPUs (Intel Xeon 6975P-C).", "pydefect, finite-size charge corrections, 9 runs: 2 to 3 s each on 4 vCPUs (AMD EPYC), summing to 24 s.", "Its runs, timed or not, include those on the perfect crystal, and the semilocal search for the defect's structures."]}}